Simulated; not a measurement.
{"material": "amorphous Ti₀.₇Mg₀.₃O₁.₇ on 4H-SiC", "family": "amorphous insulators on GaN and silicon carbide", "design": {"channel": "4H-SiC", "host": "Ti", "guest": "Mg", "share": 0.3, "nitrogen": 0}, "what": "one periodic stack of amorphous Ti₀.₇Mg₀.₃O₁.₇ and 4H-SiC(0001), with two interfaces", "formula": "Mg11Ti26C120H24O75Si120", "method": "Quenched from the melt with the learned potential PET-MAD, and partly relaxed in r²SCAN with the channel's inner planes held. The barriers use this stack's line-up, HSE06 edges for the channel, and dielectric-dependent PBE0 edges for the vibrating glass. The channel is two mirrored halves, whose backs are capped with hydrogen and face each other across a gap.", "check_against_measurements": {"summary": "Barriers for holes were compared with 18 photoemission values from three groups, mostly of simple oxides on GaN. A change of insulator within one group's values was 0.63 eV off, against 1.03 eV for predicting no change, but among the metal oxides alone it was hardly better than predicting no change. Barriers for electrons failed the same check (1.6 eV off, no better than no change), and oxynitrides, the interface's own dipole and the other properties are unchecked.", "properties": {"barrier for holes": {"bar": "missed, with an error in a change of 0.63 eV, where 0.5 was allowed and predicting no change gives 1.03", "least_change_taken_as_resolved": "0.65 eV"}}, "failed": {"barrier for electrons": "an error in a change of 1.63 eV, against a bar of 0.50 and 1.60 for predicting no change"}}, "known_limit": "Against 12 measured cases on GaN and SiC, ten of this method's conduction edges were within about 0.8 eV, as often high as low. MgO's was about 3 eV too low, and that of an oxide of Al and Ti 1.5 eV too high. So a change in the barrier for electrons between insulators was no better than predicting none.", "caveats": ["By our own rule, a cell is partly crystallised if its cations' strongest Bragg peak is over half a perfect crystal's. Glassy ones have 0.15 to 0.4 of it, and some lie between.", "The hybrid's gaps of these glasses can miss those of real films by about 2 eV either way. Silica's is 9.9 eV against a measured 8.9 (Afanas'ev and Stesmans, 2000), and MgO's barriers on GaN are 2.3 eV for holes and 0.1 for electrons, against a measured 1.2 and 2.8 (Supardan and colleagues, 2019)."], "quench_ps": 13.8, "partly_crystallised": false, "strongest_bragg_peak_of_the_cations": 0.347, "barriers_ev": {"electrons": -0.447, "holes": 2.303}, "r2scan_gap_at_one_k_point_ev": 1.22, "largest_force_left_ev_angstrom": 0.106, "structure_from_learned_potential": {"lattice_angstrom": [[9.228, 5.328, 0.0], [-9.228, 5.328, 0.0], [0.0, 0.0, 44.458]], "sites_fractional": [["Si", 0.0023, 0.5002, 0.6162], ["Si", 0.1662, 0.8322, 0.6167], ["Si", 0.0007, 0.9998, 0.616], ["Si", 0.1666, 0.3324, 0.618], ["Si", 0.3347, 0.6698, 0.6161], ["Si", 0.3331, 0.1688, 0.617], ["Si", 0.5039, 0.5035, 0.6173], ["Si", 0.6684, 0.8355, 0.6149], ["Si", 0.5011, 0.9997, 0.6154], ["Si", 0.6692, 0.3351, 0.6171], ["Si", 0.8336, 0.6674, 0.6167], ["Si", 0.8369, 0.1674, 0.6161], ["C", 0.1674, 0.6669, 0.602], ["C", 0.3334, 0.0005, 0.6027], ["C", 0.1669, 0.1672, 0.6024], ["C", 0.3341, 0.5007, 0.6036], ["C", 0.5011, 0.8339, 0.6014], ["C", 0.5015, 0.3349, 0.6027], ["C", 0.6689, 0.6688, 0.6018], ["C", 0.8352, 0.0009, 0.6016], ["C", 0.6688, 0.1675, 0.6025], ["C", 0.8355, 0.5014, 0.6027], ["C", 0.0007, 0.8332, 0.6022], ["C", 0.002, 0.3344, 0.6022], ["Si", 0.1666, 0.6666, 0.5598], ["Si", 0.3331, 0.0001, 0.5601], ["Si", 0.1667, 0.167, 0.5601], ["Si", 0.3332, 0.4998, 0.5605], ["Si", 0.5, 0.8332, 0.5594], ["Si", 0.5001, 0.3336, 0.5603], ["Si", 0.6671, 0.6669, 0.5598], ["Si", 0.8338, 0.0002, 0.5595], ["Si", 0.667, 0.167, 0.56], ["Si", 0.8335, 0.5002, 0.5601], ["Si", 1.0, 0.8332, 0.5599], ["Si", 0.0005, 0.3336, 0.5599], ["C", 0.1667, 0.5, 0.5457], ["C", 0.3333, 0.8333, 0.5457], ["C", 0.1667, 1.0, 0.5457], ["C", 0.3333, 0.3333, 0.5457], ["C", 0.5, 0.6667, 0.5457], ["C", 0.5, 0.1667, 0.5457], ["C", 0.6667, 0.5, 0.5457], ["C", 0.8333, 0.8333, 0.5457], ["C", 0.6667, 1.0, 0.5457], ["C", 0.8333, 0.3333, 0.5457], ["C", 0.0, 0.6667, 0.5457], ["C", 0.0, 0.1667, 0.5457], ["Si", 0.1667, 0.5, 0.5031], ["Si", 0.3333, 0.8333, 0.5031], ["Si", 0.1667, 1.0, 0.5031], ["Si", 0.3333, 0.3333, 0.5031], ["Si", 0.5, 0.6667, 0.5031], ["Si", 0.5, 0.1667, 0.5031], ["Si", 0.6667, 0.5, 0.5031], ["Si", 0.8333, 0.8333, 0.5031], ["Si", 0.6667, 1.0, 0.5031], ["Si", 0.8333, 0.3333, 0.5031], ["Si", 0.0, 0.6667, 0.5031], ["Si", 0.0, 0.1667, 0.5031], ["C", 0.1667, 0.6667, 0.4889], ["C", 0.3333, 0.0, 0.4889], ["C", 0.1667, 0.1667, 0.4889], ["C", 0.3333, 0.5, 0.4889], ["C", 0.5, 0.8333, 0.4889], ["C", 0.5, 0.3333, 0.4889], ["C", 0.6667, 0.6667, 0.4889], ["C", 0.8333, 0.0, 0.4889], ["C", 0.6667, 0.1667, 0.4889], ["C", 0.8333, 0.5, 0.4889], ["C", 0.0, 0.8333, 0.4889], ["C", 0.0, 0.3333, 0.4889], ["Si", 0.1667, 0.6667, 0.4465], ["Si", 0.3333, 0.0, 0.4465], ["Si", 0.1667, 0.1667, 0.4465], ["Si", 0.3333, 0.5, 0.4465], ["Si", 0.5, 0.8333, 0.4465], ["Si", 0.5, 0.3333, 0.4465], ["Si", 0.6667, 0.6667, 0.4465], ["Si", 0.8333, 0.0, 0.4465], ["Si", 0.6667, 0.1667, 0.4465], ["Si", 0.8333, 0.5, 0.4465], ["Si", 0.0, 0.8333, 0.4465], ["Si", 0.0, 0.3333, 0.4465], ["C", 1.0, 0.5, 0.4325], ["C", 0.1667, 0.8333, 0.4325], ["C", 0.0, 0.0, 0.4325], ["C", 0.1667, 0.3333, 0.4325], ["C", 0.3333, 0.6667, 0.4325], ["C", 0.3333, 0.1667, 0.4325], ["C", 0.5, 0.5, 0.4325], ["C", 0.6667, 0.8333, 0.4325], ["C", 0.5, 1.0, 0.4325], ["C", 0.6667, 0.3333, 0.4325], ["C", 0.8333, 0.6667, 0.4325], ["C", 0.8333, 0.1667, 0.4325], ["Si", 1.0, 0.5, 0.3899], ["Si", 0.1667, 0.8333, 0.3899], ["Si", 0.0, 0.0, 0.3899], ["Si", 0.1667, 0.3333, 0.3899], ["Si", 0.3333, 0.6667, 0.3899], ["Si", 0.3333, 0.1667, 0.3899], ["Si", 0.5, 0.5, 0.3899], ["Si", 0.6667, 0.8333, 0.3899], ["Si", 0.5, 1.0, 0.3899], ["Si", 0.6667, 0.3333, 0.3899], ["Si", 0.8333, 0.6667, 0.3899], ["Si", 0.8333, 0.1667, 0.3899], ["C", 0.1667, 0.6667, 0.3757], ["C", 0.3333, 0.0, 0.3757], ["C", 0.1667, 0.1667, 0.3757], ["C", 0.3333, 0.5, 0.3757], ["C", 0.5, 0.8333, 0.3757], ["C", 0.5, 0.3333, 0.3757], ["C", 0.6667, 0.6667, 0.3757], ["C", 0.8333, 0.0, 0.3757], ["C", 0.6667, 0.1667, 0.3757], ["C", 0.8333, 0.5, 0.3757], ["C", 0.0, 0.8333, 0.3757], ["C", 0.0, 0.3333, 0.3757], ["H", 0.1667, 0.6667, 0.3516], ["H", 0.3333, 0.0, 0.3516], ["H", 0.1667, 0.1667, 0.3516], ["H", 0.3333, 0.5, 0.3516], ["H", 0.5, 0.8333, 0.3516], ["H", 0.5, 0.3333, 0.3516], ["H", 0.6667, 0.6667, 0.3516], ["H", 0.8333, 0.0, 0.3516], ["H", 0.6667, 0.1667, 0.3516], ["H", 0.8333, 0.5, 0.3516], ["H", 0.0, 0.8333, 0.3516], ["H", 0.0, 0.3333, 0.3516], ["Si", 0.0047, 0.5021, 0.0009], ["Si", 0.1706, 0.8367, 0.9991], ["Si", 0.9979, 0.0002, 0.0013], ["Si", 0.1646, 0.3351, 0.0015], ["Si", 0.3345, 0.6711, 0.0017], ["Si", 0.3307, 0.1716, 0.0004], ["Si", 0.4974, 0.5036, 0.9991], ["Si", 0.6683, 0.8334, 0.9992], ["Si", 0.5026, 0.0046, 0.0009], ["Si", 0.6681, 0.3372, 0.9985], ["Si", 0.8354, 0.6672, 0.9984], ["Si", 0.8322, 0.1698, 0.9986], ["C", 0.1683, 0.6711, 0.0148], ["C", 0.3339, 0.0044, 0.0135], ["C", 0.1645, 0.1677, 0.0148], ["C", 0.3321, 0.502, 0.0146], ["C", 0.5033, 0.837, 0.0144], ["C", 0.4991, 0.337, 0.0133], ["C", 0.6678, 0.6668, 0.0131], ["C", 0.8322, 0.0013, 0.0138], ["C", 0.6675, 0.1705, 0.0142], ["C", 0.8361, 0.5022, 0.0133], ["C", 0.0018, 0.8346, 0.0133], ["C", 0.9988, 0.3339, 0.0145], ["Si", 0.1667, 0.6676, 0.0569], ["Si", 0.3334, 0.0008, 0.0565], ["Si", 0.1663, 0.1668, 0.0571], ["Si", 0.3333, 0.5003, 0.0569], ["Si", 0.5011, 0.8342, 0.0567], ["Si", 0.5, 0.3342, 0.0561], ["Si", 0.667, 0.6665, 0.056], ["Si", 0.8327, 0.0001, 0.0564], ["Si", 0.6671, 0.1675, 0.0564], ["Si", 0.8336, 0.5003, 0.0561], ["Si", 0.0002, 0.833, 0.0563], ["Si", 0.9992, 0.3332, 0.0568], ["C", 0.1667, 0.5, 0.0707], ["C", 0.3333, 0.8333, 0.0707], ["C", 0.1667, 1.0, 0.0707], ["C", 0.3333, 0.3333, 0.0707], ["C", 0.5, 0.6667, 0.0707], ["C", 0.5, 0.1667, 0.0707], ["C", 0.6667, 0.5, 0.0707], ["C", 0.8333, 0.8333, 0.0707], ["C", 0.6667, 1.0, 0.0707], ["C", 0.8333, 0.3333, 0.0707], ["C", 0.0, 0.6667, 0.0707], ["C", 0.0, 0.1667, 0.0707], ["Si", 0.1667, 0.5, 0.1133], ["Si", 0.3333, 0.8333, 0.1133], ["Si", 0.1667, 1.0, 0.1133], ["Si", 0.3333, 0.3333, 0.1133], ["Si", 0.5, 0.6667, 0.1133], ["Si", 0.5, 0.1667, 0.1133], ["Si", 0.6667, 0.5, 0.1133], ["Si", 0.8333, 0.8333, 0.1133], ["Si", 0.6667, 1.0, 0.1133], ["Si", 0.8333, 0.3333, 0.1133], ["Si", 0.0, 0.6667, 0.1133], ["Si", 0.0, 0.1667, 0.1133], ["C", 0.1667, 0.6667, 0.1275], ["C", 0.3333, 0.0, 0.1275], ["C", 0.1667, 0.1667, 0.1275], ["C", 0.3333, 0.5, 0.1275], ["C", 0.5, 0.8333, 0.1275], ["C", 0.5, 0.3333, 0.1275], ["C", 0.6667, 0.6667, 0.1275], ["C", 0.8333, 0.0, 0.1275], ["C", 0.6667, 0.1667, 0.1275], ["C", 0.8333, 0.5, 0.1275], ["C", 0.0, 0.8333, 0.1275], ["C", 0.0, 0.3333, 0.1275], ["Si", 0.1667, 0.6667, 0.1699], ["Si", 0.3333, 0.0, 0.1699], ["Si", 0.1667, 0.1667, 0.1699], ["Si", 0.3333, 0.5, 0.1699], ["Si", 0.5, 0.8333, 0.1699], ["Si", 0.5, 0.3333, 0.1699], ["Si", 0.6667, 0.6667, 0.1699], ["Si", 0.8333, 0.0, 0.1699], ["Si", 0.6667, 0.1667, 0.1699], ["Si", 0.8333, 0.5, 0.1699], ["Si", 0.0, 0.8333, 0.1699], ["Si", 0.0, 0.3333, 0.1699], ["C", 1.0, 0.5, 0.1839], ["C", 0.1667, 0.8333, 0.1839], ["C", 0.0, 0.0, 0.1839], ["C", 0.1667, 0.3333, 0.1839], ["C", 0.3333, 0.6667, 0.1839], ["C", 0.3333, 0.1667, 0.1839], ["C", 0.5, 0.5, 0.1839], ["C", 0.6667, 0.8333, 0.1839], ["C", 0.5, 1.0, 0.1839], ["C", 0.6667, 0.3333, 0.1839], ["C", 0.8333, 0.6667, 0.1839], ["C", 0.8333, 0.1667, 0.1839], ["Si", 1.0, 0.5, 0.2265], ["Si", 0.1667, 0.8333, 0.2265], ["Si", 0.0, 0.0, 0.2265], ["Si", 0.1667, 0.3333, 0.2265], ["Si", 0.3333, 0.6667, 0.2265], ["Si", 0.3333, 0.1667, 0.2265], ["Si", 0.5, 0.5, 0.2265], ["Si", 0.6667, 0.8333, 0.2265], ["Si", 0.5, 1.0, 0.2265], ["Si", 0.6667, 0.3333, 0.2265], ["Si", 0.8333, 0.6667, 0.2265], ["Si", 0.8333, 0.1667, 0.2265], ["C", 0.1667, 0.6667, 0.2407], ["C", 0.3333, 0.0, 0.2407], ["C", 0.1667, 0.1667, 0.2407], ["C", 0.3333, 0.5, 0.2407], ["C", 0.5, 0.8333, 0.2407], ["C", 0.5, 0.3333, 0.2407], ["C", 0.6667, 0.6667, 0.2407], ["C", 0.8333, 0.0, 0.2407], ["C", 0.6667, 0.1667, 0.2407], ["C", 0.8333, 0.5, 0.2407], ["C", 0.0, 0.8333, 0.2407], ["C", 0.0, 0.3333, 0.2407], ["H", 0.1667, 0.6667, 0.2648], ["H", 0.3333, 0.0, 0.2648], ["H", 0.1667, 0.1667, 0.2648], ["H", 0.3333, 0.5, 0.2648], ["H", 0.5, 0.8333, 0.2648], ["H", 0.5, 0.3333, 0.2648], ["H", 0.6667, 0.6667, 0.2648], ["H", 0.8333, 0.0, 0.2648], ["H", 0.6667, 0.1667, 0.2648], ["H", 0.8333, 0.5, 0.2648], ["H", 0.0, 0.8333, 0.2648], ["H", 0.0, 0.3333, 0.2648], ["O", 0.9834, 0.473, 0.7846], ["O", 0.5274, 0.9553, 0.8671], ["Ti", 0.0631, 0.413, 0.9312], ["Ti", 0.5727, 0.2864, 0.7992], ["Mg", 0.6922, 0.168, 0.7249], ["O", 0.6526, 0.993, 0.8118], ["O", 0.4647, 0.1172, 0.8228], ["Ti", 0.4368, 0.7097, 0.7375], ["Ti", 0.625, 0.5479, 0.8477], ["O", 0.4245, 0.0595, 0.9136], ["O", 0.8299, 0.6653, 0.6537], ["O", 0.3151, 0.178, 0.9627], ["Mg", 0.4969, 0.215, 0.9413], ["Mg", 0.0089, 0.667, 0.9388], ["O", 0.1501, 0.5014, 0.7], ["Ti", 0.1817, 0.6362, 0.7935], ["O", 0.1976, 0.8092, 0.9012], ["Ti", 0.4273, 0.6204, 0.9365], ["O", 0.354, 0.796, 0.705], ["Mg", 0.6742, 0.999, 0.9415], ["O", 0.4811, 0.5161, 0.9622], ["O", 0.9678, 0.9962, 0.8622], ["O", 0.0807, 0.3285, 0.8622], ["O", 0.4045, 0.2845, 0.7799], ["O", 0.817, 0.1434, 0.755], ["Ti", 0.5625, 0.8075, 0.8828], ["O", 0.3384, 0.6948, 0.6527], ["O", 0.0207, 0.676, 0.6993], ["O", 0.161, 0.0705, 0.9088], ["O", 0.8371, 0.8405, 0.6968], ["O", 0.4706, 0.823, 0.9196], ["Ti", 0.0989, 0.9086, 0.8862], ["O", 0.9927, 0.1637, 0.6993], ["O", 0.0274, 0.5094, 0.9641], ["O", 0.8541, 0.1656, 0.6526], ["O", 0.9325, 0.7546, 0.9029], ["Mg", 0.7721, 0.7585, 0.9319], ["O", 0.2689, 0.6688, 0.7591], ["O", 0.6843, 0.5282, 0.7036], ["Mg", 0.3098, 0.8256, 0.8624], ["O", 0.8467, 0.9014, 0.7951], ["O", 0.8065, 0.1841, 0.8632], ["O", 0.6791, 0.4733, 0.8752], ["O", 0.3334, 0.1716, 0.6535], ["O", 0.145, 0.9863, 0.702], ["O", 0.0811, 0.7507, 0.7952], ["Ti", 0.0169, 0.8415, 0.6832], ["O", 0.1573, 0.3216, 0.6545], ["Ti", 0.5082, 0.85, 0.6787], ["Ti", 0.6194, 0.0972, 0.8384], ["O", 0.6609, 0.4824, 0.8105], ["O", 0.978, 0.5228, 0.8441], ["Ti", 0.175, 0.6656, 0.6834], ["O", 0.3391, 0.679, 0.9652], ["O", 0.8278, 0.1685, 0.9624], ["O", 0.6679, 0.8458, 0.6521], ["O", 0.9803, 0.4911, 0.9093], ["O", 0.1429, 0.3276, 0.7572], ["O", 0.6023, 0.2345, 0.7624], ["O", 0.1819, 0.8341, 0.9617], ["Mg", 0.8887, 0.5762, 0.809], ["O", 0.5023, 0.0079, 0.9639], ["O", 0.6756, 0.9967, 0.6985], ["Ti", 0.6603, 0.6451, 0.6822], ["O", 0.6717, 0.3326, 0.6536], ["O", 0.6714, 0.8307, 0.9621], ["Ti", 0.9401, 0.3398, 0.8371], ["Ti", 0.2425, 0.9197, 0.8069], ["Ti", 0.0006, 0.3322, 0.6825], ["Mg", 0.4981, 0.1693, 0.6715], ["Ti", 0.9772, 0.3044, 0.7717], ["O", 0.6611, 0.3406, 0.9627], ["O", 0.5868, 0.8565, 0.7567], ["Ti", 0.3279, 0.3654, 0.7548], ["O", 0.0199, 0.2179, 0.9171], ["O", 0.528, 0.7036, 0.7002], ["Mg", 0.8251, 0.4872, 0.6817], ["O", 0.4219, 0.4522, 0.8497], ["O", 0.4942, 0.1184, 0.7126], ["O", 0.004, 0.0063, 0.9635], ["O", 0.2989, 0.0007, 0.7691], ["O", 0.2244, 0.5129, 0.8163], ["O", 0.1852, 0.9231, 0.8487], ["O", 0.0073, 0.4971, 0.6536], ["Ti", 0.274, 0.4862, 0.8535], ["O", 0.5231, 0.5232, 0.6533], ["O", 0.8488, 0.6754, 0.9617], ["Ti", 0.8425, 0.8562, 0.8347], ["Ti", 0.4078, 0.1503, 0.7438], ["O", 0.5812, 0.6712, 0.908], ["Ti", 0.8405, 0.0053, 0.6813], ["Ti", 0.1383, 0.1564, 0.9428], ["O", 0.9961, 0.9926, 0.6531], ["Ti", 0.9201, 0.1207, 0.8833], ["O", 0.3698, 0.6747, 0.8675], ["O", 0.3199, 0.8089, 0.8161], ["O", 0.4464, 0.5561, 0.7515], ["Ti", 0.74, 0.9777, 0.7789], ["O", 0.758, 0.9692, 0.9015], ["O", 0.3319, 0.2597, 0.723], ["Mg", 0.1919, 0.1792, 0.6828], ["O", 0.5015, 0.997, 0.6525], ["O", 0.1564, 0.3248, 0.9644], ["O", 0.7376, 0.2867, 0.8201], ["O", 0.8597, 0.7016, 0.8393], ["Mg", 0.8905, 0.5659, 0.8791], ["O", 0.9562, 0.221, 0.8071], ["O", 0.6565, 0.757, 0.8502], ["Ti", 0.3483, 0.8956, 0.932], ["O", 0.1525, 0.8167, 0.6534], ["O", 0.8537, 0.3312, 0.7028], ["O", 0.2539, 0.5022, 0.917]]}, "structure_after_r2scan": {"lattice_angstrom": [[9.228, 5.328, 0.0], [-9.228, 5.328, 0.0], [0.0, 0.0, 44.458]], "sites_fractional": [["Si", 0.0001, 0.4969, 0.6162], ["Si", 0.1641, 0.8292, 0.6167], ["Si", 0.9993, 0.997, 0.6159], ["Si", 0.1646, 0.3296, 0.6179], ["Si", 0.3326, 0.6669, 0.616], ["Si", 0.3312, 0.1662, 0.6167], ["Si", 0.502, 0.5007, 0.6171], ["Si", 0.666, 0.8327, 0.6149], ["Si", 0.4991, 0.9966, 0.6155], ["Si", 0.6667, 0.3318, 0.6171], ["Si", 0.8316, 0.6646, 0.6165], ["Si", 0.8348, 0.1645, 0.6161], ["C", 0.1654, 0.6643, 0.6022], ["C", 0.3318, 0.9979, 0.6029], ["C", 0.1652, 0.1649, 0.6025], ["C", 0.3323, 0.4983, 0.6038], ["C", 0.4993, 0.8313, 0.6016], ["C", 0.4999, 0.3326, 0.6028], ["C", 0.6672, 0.6666, 0.602], ["C", 0.8336, 0.9983, 0.6019], ["C", 0.6669, 0.1647, 0.6027], ["C", 0.8336, 0.4986, 0.6029], ["C", 0.999, 0.8308, 0.6024], ["C", 0.0001, 0.3318, 0.6023], ["Si", 0.1663, 0.6661, 0.5598], ["Si", 0.3328, 0.9996, 0.5601], ["Si", 0.1664, 0.1665, 0.56], ["Si", 0.3329, 0.4993, 0.5605], ["Si", 0.4997, 0.8328, 0.5594], ["Si", 0.4999, 0.3332, 0.5602], ["Si", 0.6669, 0.6666, 0.5597], ["Si", 0.8335, 0.9997, 0.5596], ["Si", 0.6667, 0.1665, 0.56], ["Si", 0.8332, 0.4996, 0.5601], ["Si", 0.9998, 0.8328, 0.5599], ["Si", 0.0002, 0.3331, 0.5599], ["C", 0.1667, 0.5, 0.5457], ["C", 0.3333, 0.8333, 0.5457], ["C", 0.1667, 1.0, 0.5457], ["C", 0.3333, 0.3333, 0.5457], ["C", 0.5, 0.6667, 0.5457], ["C", 0.5, 0.1667, 0.5457], ["C", 0.6667, 0.5, 0.5457], ["C", 0.8333, 0.8333, 0.5457], ["C", 0.6667, 1.0, 0.5457], ["C", 0.8333, 0.3333, 0.5457], ["C", 0.0, 0.6667, 0.5457], ["C", 0.0, 0.1667, 0.5457], ["Si", 0.1667, 0.5, 0.5031], ["Si", 0.3333, 0.8333, 0.5031], ["Si", 0.1667, 1.0, 0.5031], ["Si", 0.3333, 0.3333, 0.5031], ["Si", 0.5, 0.6667, 0.5031], ["Si", 0.5, 0.1667, 0.5031], ["Si", 0.6667, 0.5, 0.5031], ["Si", 0.8333, 0.8333, 0.5031], ["Si", 0.6667, 1.0, 0.5031], ["Si", 0.8333, 0.3333, 0.5031], ["Si", 0.0, 0.6667, 0.5031], ["Si", 0.0, 0.1667, 0.5031], ["C", 0.1667, 0.6667, 0.4889], ["C", 0.3333, 0.0, 0.4889], ["C", 0.1667, 0.1667, 0.4889], ["C", 0.3333, 0.5, 0.4889], ["C", 0.5, 0.8333, 0.4889], ["C", 0.5, 0.3333, 0.4889], ["C", 0.6667, 0.6667, 0.4889], ["C", 0.8333, 0.0, 0.4889], ["C", 0.6667, 0.1667, 0.4889], ["C", 0.8333, 0.5, 0.4889], ["C", 0.0, 0.8333, 0.4889], ["C", 0.0, 0.3333, 0.4889], ["Si", 0.1667, 0.6667, 0.4465], ["Si", 0.3333, 0.0, 0.4465], ["Si", 0.1667, 0.1667, 0.4465], ["Si", 0.3333, 0.5, 0.4465], ["Si", 0.5, 0.8333, 0.4465], ["Si", 0.5, 0.3333, 0.4465], ["Si", 0.6667, 0.6667, 0.4465], ["Si", 0.8333, 0.0, 0.4465], ["Si", 0.6667, 0.1667, 0.4465], ["Si", 0.8333, 0.5, 0.4465], ["Si", 0.0, 0.8333, 0.4465], ["Si", 0.0, 0.3333, 0.4465], ["C", 1.0, 0.5, 0.4325], ["C", 0.1667, 0.8333, 0.4325], ["C", 0.0, 0.0, 0.4325], ["C", 0.1667, 0.3333, 0.4325], ["C", 0.3333, 0.6667, 0.4325], ["C", 0.3333, 0.1667, 0.4325], ["C", 0.5, 0.5, 0.4325], ["C", 0.6667, 0.8333, 0.4325], ["C", 0.5, 1.0, 0.4325], ["C", 0.6667, 0.3333, 0.4325], ["C", 0.8333, 0.6667, 0.4325], ["C", 0.8333, 0.1667, 0.4325], ["Si", 1.0, 0.5, 0.3899], ["Si", 0.1667, 0.8333, 0.3899], ["Si", 0.0, 0.0, 0.3899], ["Si", 0.1667, 0.3333, 0.3899], ["Si", 0.3333, 0.6667, 0.3899], ["Si", 0.3333, 0.1667, 0.3899], ["Si", 0.5, 0.5, 0.3899], ["Si", 0.6667, 0.8333, 0.3899], ["Si", 0.5, 1.0, 0.3899], ["Si", 0.6667, 0.3333, 0.3899], ["Si", 0.8333, 0.6667, 0.3899], ["Si", 0.8333, 0.1667, 0.3899], ["C", 0.1667, 0.6667, 0.3757], ["C", 0.3333, 0.0, 0.3757], ["C", 0.1667, 0.1667, 0.3757], ["C", 0.3333, 0.5, 0.3757], ["C", 0.5, 0.8333, 0.3757], ["C", 0.5, 0.3333, 0.3757], ["C", 0.6667, 0.6667, 0.3757], ["C", 0.8333, 0.0, 0.3757], ["C", 0.6667, 0.1667, 0.3757], ["C", 0.8333, 0.5, 0.3757], ["C", 0.0, 0.8333, 0.3757], ["C", 0.0, 0.3333, 0.3757], ["H", 0.1667, 0.6667, 0.3516], ["H", 0.3333, 0.0, 0.3516], ["H", 0.1667, 0.1667, 0.3516], ["H", 0.3333, 0.5, 0.3516], ["H", 0.5, 0.8333, 0.3516], ["H", 0.5, 0.3333, 0.3516], ["H", 0.6667, 0.6667, 0.3516], ["H", 0.8333, 0.0, 0.3516], ["H", 0.6667, 0.1667, 0.3516], ["H", 0.8333, 0.5, 0.3516], ["H", 0.0, 0.8333, 0.3516], ["H", 0.0, 0.3333, 0.3516], ["Si", 0.0034, 0.5008, 0.0014], ["Si", 0.1691, 0.8346, 0.9996], ["Si", 0.998, 0.9989, 0.0018], ["Si", 0.1645, 0.3327, 0.0013], ["Si", 0.3322, 0.6677, 0.0013], ["Si", 0.3299, 0.1696, 0.0003], ["Si", 0.4963, 0.5029, 0.9988], ["Si", 0.6687, 0.8332, 0.9992], ["Si", 0.5019, 0.0028, 0.0006], ["Si", 0.667, 0.3363, 0.9983], ["Si", 0.8345, 0.6657, 0.9991], ["Si", 0.8347, 0.1726, 0.9987], ["C", 0.1674, 0.6694, 0.0149], ["C", 0.3338, 0.0029, 0.0134], ["C", 0.1648, 0.1665, 0.0149], ["C", 0.3312, 0.5001, 0.0145], ["C", 0.5017, 0.8347, 0.0138], ["C", 0.4985, 0.3361, 0.0129], ["C", 0.667, 0.6661, 0.0131], ["C", 0.8326, 0.0025, 0.0136], ["C", 0.6676, 0.1694, 0.0138], ["C", 0.8347, 0.5004, 0.0136], ["C", 0.001, 0.8332, 0.0137], ["C", 0.9998, 0.3338, 0.0148], ["Si", 0.1666, 0.6672, 0.057], ["Si", 0.3333, 0.0006, 0.0564], ["Si", 0.1665, 0.1667, 0.0571], ["Si", 0.333, 0.4998, 0.0568], ["Si", 0.5007, 0.8337, 0.0565], ["Si", 0.4998, 0.3341, 0.056], ["Si", 0.6666, 0.6662, 0.0561], ["Si", 0.8327, 0.0006, 0.0564], ["Si", 0.6671, 0.1673, 0.0562], ["Si", 0.8332, 0.4997, 0.0562], ["Si", 0.0002, 0.8328, 0.0565], ["Si", 0.9995, 0.333, 0.0569], ["C", 0.1667, 0.5, 0.0707], ["C", 0.3333, 0.8333, 0.0707], ["C", 0.1667, 1.0, 0.0707], ["C", 0.3333, 0.3333, 0.0707], ["C", 0.5, 0.6667, 0.0707], ["C", 0.5, 0.1667, 0.0707], ["C", 0.6667, 0.5, 0.0707], ["C", 0.8333, 0.8333, 0.0707], ["C", 0.6667, 1.0, 0.0707], ["C", 0.8333, 0.3333, 0.0707], ["C", 0.0, 0.6667, 0.0707], ["C", 0.0, 0.1667, 0.0707], ["Si", 0.1667, 0.5, 0.1133], ["Si", 0.3333, 0.8333, 0.1133], ["Si", 0.1667, 1.0, 0.1133], ["Si", 0.3333, 0.3333, 0.1133], ["Si", 0.5, 0.6667, 0.1133], ["Si", 0.5, 0.1667, 0.1133], ["Si", 0.6667, 0.5, 0.1133], ["Si", 0.8333, 0.8333, 0.1133], ["Si", 0.6667, 1.0, 0.1133], ["Si", 0.8333, 0.3333, 0.1133], ["Si", 0.0, 0.6667, 0.1133], ["Si", 0.0, 0.1667, 0.1133], ["C", 0.1667, 0.6667, 0.1275], ["C", 0.3333, 0.0, 0.1275], ["C", 0.1667, 0.1667, 0.1275], ["C", 0.3333, 0.5, 0.1275], ["C", 0.5, 0.8333, 0.1275], ["C", 0.5, 0.3333, 0.1275], ["C", 0.6667, 0.6667, 0.1275], ["C", 0.8333, 0.0, 0.1275], ["C", 0.6667, 0.1667, 0.1275], ["C", 0.8333, 0.5, 0.1275], ["C", 0.0, 0.8333, 0.1275], ["C", 0.0, 0.3333, 0.1275], ["Si", 0.1667, 0.6667, 0.1699], ["Si", 0.3333, 0.0, 0.1699], ["Si", 0.1667, 0.1667, 0.1699], ["Si", 0.3333, 0.5, 0.1699], ["Si", 0.5, 0.8333, 0.1699], ["Si", 0.5, 0.3333, 0.1699], ["Si", 0.6667, 0.6667, 0.1699], ["Si", 0.8333, 0.0, 0.1699], ["Si", 0.6667, 0.1667, 0.1699], ["Si", 0.8333, 0.5, 0.1699], ["Si", 0.0, 0.8333, 0.1699], ["Si", 0.0, 0.3333, 0.1699], ["C", 1.0, 0.5, 0.1839], ["C", 0.1667, 0.8333, 0.1839], ["C", 0.0, 0.0, 0.1839], ["C", 0.1667, 0.3333, 0.1839], ["C", 0.3333, 0.6667, 0.1839], ["C", 0.3333, 0.1667, 0.1839], ["C", 0.5, 0.5, 0.1839], ["C", 0.6667, 0.8333, 0.1839], ["C", 0.5, 1.0, 0.1839], ["C", 0.6667, 0.3333, 0.1839], ["C", 0.8333, 0.6667, 0.1839], ["C", 0.8333, 0.1667, 0.1839], ["Si", 1.0, 0.5, 0.2265], ["Si", 0.1667, 0.8333, 0.2265], ["Si", 0.0, 0.0, 0.2265], ["Si", 0.1667, 0.3333, 0.2265], ["Si", 0.3333, 0.6667, 0.2265], ["Si", 0.3333, 0.1667, 0.2265], ["Si", 0.5, 0.5, 0.2265], ["Si", 0.6667, 0.8333, 0.2265], ["Si", 0.5, 1.0, 0.2265], ["Si", 0.6667, 0.3333, 0.2265], ["Si", 0.8333, 0.6667, 0.2265], ["Si", 0.8333, 0.1667, 0.2265], ["C", 0.1667, 0.6667, 0.2407], ["C", 0.3333, 0.0, 0.2407], ["C", 0.1667, 0.1667, 0.2407], ["C", 0.3333, 0.5, 0.2407], ["C", 0.5, 0.8333, 0.2407], ["C", 0.5, 0.3333, 0.2407], ["C", 0.6667, 0.6667, 0.2407], ["C", 0.8333, 0.0, 0.2407], ["C", 0.6667, 0.1667, 0.2407], ["C", 0.8333, 0.5, 0.2407], ["C", 0.0, 0.8333, 0.2407], ["C", 0.0, 0.3333, 0.2407], ["H", 0.1667, 0.6667, 0.2648], ["H", 0.3333, 0.0, 0.2648], ["H", 0.1667, 0.1667, 0.2648], ["H", 0.3333, 0.5, 0.2648], ["H", 0.5, 0.8333, 0.2648], ["H", 0.5, 0.3333, 0.2648], ["H", 0.6667, 0.6667, 0.2648], ["H", 0.8333, 0.0, 0.2648], ["H", 0.6667, 0.1667, 0.2648], ["H", 0.8333, 0.5, 0.2648], ["H", 0.0, 0.8333, 0.2648], ["H", 0.0, 0.3333, 0.2648], ["O", 0.9701, 0.4399, 0.7895], ["O", 0.5209, 0.9471, 0.867], ["Ti", 0.0251, 0.3729, 0.9346], ["Ti", 0.5503, 0.2587, 0.799], ["Mg", 0.6826, 0.1542, 0.7243], ["O", 0.6407, 0.9662, 0.8116], ["O", 0.4502, 0.0923, 0.8224], ["Ti", 0.4157, 0.6815, 0.736], ["Ti", 0.6015, 0.5259, 0.8494], ["O", 0.4101, 0.0457, 0.9134], ["O", 0.8274, 0.6615, 0.6538], ["O", 0.3136, 0.172, 0.9624], ["Mg", 0.4951, 0.1971, 0.9425], ["Mg", 0.0037, 0.6598, 0.9395], ["O", 0.1465, 0.4919, 0.7003], ["Ti", 0.1684, 0.6108, 0.7967], ["O", 0.1835, 0.79, 0.9023], ["Ti", 0.406, 0.6009, 0.9351], ["O", 0.3448, 0.7805, 0.706], ["Mg", 0.6784, 0.9999, 0.9418], ["O", 0.4786, 0.5155, 0.962], ["O", 0.9461, 0.9691, 0.8619], ["O", 0.0656, 0.2972, 0.8653], ["O", 0.3812, 0.2564, 0.7797], ["O", 0.7975, 0.1174, 0.7554], ["Ti", 0.5565, 0.8035, 0.8835], ["O", 0.3347, 0.6897, 0.653], ["O", 0.015, 0.6667, 0.6994], ["O", 0.1418, 0.0448, 0.9087], ["O", 0.8326, 0.8329, 0.6967], ["O", 0.4567, 0.8086, 0.9199], ["Ti", 0.0785, 0.8824, 0.8862], ["O", 0.9873, 0.1551, 0.6996], ["O", 0.0216, 0.5035, 0.9645], ["O", 0.85, 0.1602, 0.6529], ["O", 0.9152, 0.7267, 0.9033], ["Mg", 0.7476, 0.7297, 0.9338], ["O", 0.2544, 0.6321, 0.7624], ["O", 0.6809, 0.5207, 0.7037], ["Mg", 0.304, 0.8199, 0.8629], ["O", 0.8245, 0.8706, 0.7938], ["O", 0.8024, 0.1667, 0.8601], ["O", 0.6534, 0.4537, 0.8778], ["O", 0.3293, 0.1658, 0.6534], ["O", 0.1394, 0.9758, 0.7025], ["O", 0.0636, 0.7172, 0.7969], ["Ti", 0.0127, 0.832, 0.6829], ["O", 0.1514, 0.3156, 0.6546], ["Ti", 0.5021, 0.8432, 0.6788], ["Ti", 0.6165, 0.0834, 0.8366], ["O", 0.6295, 0.4517, 0.8131], ["O", 0.937, 0.4871, 0.8473], ["Ti", 0.1676, 0.6538, 0.6829], ["O", 0.3284, 0.667, 0.9646], ["O", 0.8394, 0.1845, 0.9616], ["O", 0.6638, 0.8409, 0.6523], ["O", 0.949, 0.4485, 0.9111], ["O", 0.1296, 0.3048, 0.7581], ["O", 0.5797, 0.2096, 0.7612], ["O", 0.1771, 0.829, 0.9623], ["Mg", 0.8629, 0.5415, 0.8111], ["O", 0.5035, 0.0077, 0.9632], ["O", 0.6704, 0.9867, 0.6989], ["Ti", 0.6565, 0.6371, 0.682], ["O", 0.6674, 0.3269, 0.6537], ["O", 0.6766, 0.8353, 0.9623], ["Ti", 0.9556, 0.3352, 0.8358], ["Ti", 0.2236, 0.8931, 0.8068], ["Ti", 0.9951, 0.3223, 0.6824], ["Mg", 0.493, 0.1631, 0.6712], ["Ti", 0.961, 0.2744, 0.7725], ["O", 0.6596, 0.3367, 0.9624], ["O", 0.5615, 0.8273, 0.7565], ["Ti", 0.314, 0.3406, 0.7538], ["O", 0.005, 0.1914, 0.9182], ["O", 0.5222, 0.6938, 0.7002], ["Mg", 0.8208, 0.4787, 0.6815], ["O", 0.399, 0.4383, 0.855], ["O", 0.4808, 0.0966, 0.7116], ["O", 0.0041, 0.0019, 0.9641], ["O", 0.2805, 0.9728, 0.7691], ["O", 0.1768, 0.4867, 0.8269], ["O", 0.1684, 0.8999, 0.8489], ["O", 0.0043, 0.4913, 0.6538], ["Ti", 0.2577, 0.4724, 0.8647], ["O", 0.5204, 0.5179, 0.6533], ["O", 0.8458, 0.6691, 0.9625], ["Ti", 0.8194, 0.831, 0.8339], ["Ti", 0.3886, 0.1219, 0.7425], ["O", 0.5662, 0.6584, 0.909], ["Ti", 0.8349, 0.9965, 0.6809], ["Ti", 0.135, 0.1445, 0.942], ["O", 0.9946, 0.9886, 0.6533], ["Ti", 0.9127, 0.1062, 0.8817], ["O", 0.3604, 0.6696, 0.8691], ["O", 0.3073, 0.7887, 0.8168], ["O", 0.4333, 0.5295, 0.749], ["Ti", 0.7187, 0.947, 0.7777], ["O", 0.7422, 0.9609, 0.9013], ["O", 0.3219, 0.2386, 0.722], ["Mg", 0.181, 0.1648, 0.6811], ["O", 0.4979, 0.9906, 0.6528], ["O", 0.1535, 0.3171, 0.9641], ["O", 0.7197, 0.2638, 0.8166], ["O", 0.8346, 0.6762, 0.8387], ["Mg", 0.8598, 0.5299, 0.8826], ["O", 0.9483, 0.1924, 0.8072], ["O", 0.6366, 0.7362, 0.8509], ["Ti", 0.3378, 0.8838, 0.9323], ["O", 0.1484, 0.8109, 0.6536], ["O", 0.8471, 0.3212, 0.7032], ["O", 0.2358, 0.4749, 0.9137]]}, "definitions": "The barrier for holes is the channel's valence edge less the insulator's, and that for electrons is the insulator's conduction edge less the channel's. By our own rule, the glass's valence edge passes over one filled level for every 20 anions, which in oxides usually puts it 0.2 to 0.7 eV under the highest, and with nitrogen can put it further. Its conduction edge passes over up to as many empty levels that are spread over fewer than ten atoms.", "run_times": ["r²SCAN and HSE06 on the channel's crystal (8 atoms): 8 s on 16 vCPUs (Intel Xeon).", "melt, quench and vibrations of the glass with PET-MAD, 6 runs (108 atoms): 1,388 to 2,891 s each on 4 vCPUs (AMD EPYC, Intel Xeon).", "r²SCAN relaxation of the glass in the DFT code, 6 runs (108 atoms): 123 to 564 s each on 16 vCPUs (AMD EPYC).", "levels of the glass in the DFT code, once with HSE06 and twice with dielectric-dependent PBE0, 6 runs (108 atoms): 455 to 733 s each on 16 vCPUs (AMD EPYC, Intel Xeon).", "melt and quench of the insulator on the channel with PET-MAD, 10 runs (280 atoms): 852 to 2,344 s each on 16 vCPUs (AMD EPYC, Intel Xeon).", "r²SCAN relaxation of the stack in the DFT code, 10 runs (376 atoms): 196 to 450 s each on 16 vCPUs (AMD EPYC, Intel Xeon)."]}